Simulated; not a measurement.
{"subject": "Diffusion of one Si adatom on bare Ge(100), with buckled dimers (p(2×2))", "series": ["Adatoms on bare Ge(100), with buckled dimers (p(2×2)), in which the adatom changes", "Si adatoms on bare faces of compounds and semiconductors, in which the substrate changes"], "substrate": "The cell has Ge₅₆H₁₆ and one adatom, in 11.31 × 11.31 Å at 90°, and is 25.2 Å high. The slab was cut from the bulk crystal, with 7 atomic layers and an H-capped back. The lowest 2 layers and their H are held. Its lattice constants are r²SCAN+rVV10's. The p(2×2) buckling stands in for the real face's closely related c(4×2). The clean slab was relaxed in each semilocal method, also from one random shake, after which it distorted by up to 0.13 Å in PBEsol (which lowers the cell by 0.02 eV). Each method keeps its own lowest structure, and the others' began from r²SCAN+rVV10's.", "method": {"r²SCAN+rVV10": "Plane-wave PAW in the DFT code, with a cutoff of 510 eV (the middle of a smooth one), 2 × 2 k-points shifted off Γ, Gaussian smearing of 0.01 eV extrapolated to zero, and a dipole correction. Spin is collinear, with a free moment. Each site and saddle is converged to 0.03 eV/Å on DFT's own forces, and each saddle's DFT curvature along its path is negative or nearly zero, unless a doubt says otherwise. Forces had an SCF tolerance of 1e-6 eV an atom, which is looser than the default. Each energy had the default, and the program's search for lower electronic states.", "rev-vdW-DF2": "Converged in the same way in the same cell, with a cutoff of 510 eV. r²SCAN+rVV10's points didn't give its barriers, so it had a search of its own, from those paths.", "PBEsol": "Converged in the same way in the same cell, with a cutoff of 510 eV. r²SCAN+rVV10's points didn't give its barriers, so it had a search of its own, from those paths.", "HSE06+D3(BJ)": "Single points on r²SCAN+rVV10's structures, at 510 eV, with the search for lower electronic states. D3 has its published weights, under which its coefficients can jump along a path, so the barriers are HSE06's without it. Only each route's highest saddle was repeated.", "search": "The learned potential PET-MAD-S v1.6.0, corrected to this case's 549 r²SCAN+rVV10 points, proposed the structures. From 19 unlike places it found 31 sites and traced 215 paths between sites. Exchange with the surface's atoms isn't covered. Every energy here is DFT's, but which sites a saddle joins, and the stability of each point in other directions, rest on that corrected potential. One more round let routes stop at minima beneath the surface that lie above the lowest site, and gave no clearly lower route on the corrected potential.", "left_out": "The energies have no zero-point or thermal part, and no spin–orbit coupling. The cell is neutral, and the surface has no defects but those named."}, "known_errors": ["Against 87 measured barriers on flat faces, mostly of metals, r²SCAN+rVV10's median error is 26% (0.08 eV), more often too high than too low, which misses our mark of 20%. Between cases that share an adatom or a substrate and differ by over 0.1 eV, it has the right order in 169 of 186 pairs, with a mean error of 47% of the mean difference. The measurements have errors too, and those of different laboratories sometimes differ severalfold. Only 9 of them aren't on metals (Ge(001), Si(001), TiO2(110), graphene), and there the median error is 31% (0.09 eV), or 26% in PBEsol.", "Against 26 measured adsorption energies of metal atoms, nearly all on metals, r²SCAN+rVV10's median error is 26% (0.53 eV; always guessing the measured median gives 15%), and it binds too strongly in 21. That misses our mark of 10%.", "A harder search from other starts, begun on another potential, was made for 19 random cases of this sort (4 slower ones, on the less symmetric faces above all, had not ended, and may do worse). It changed 1 of 18 barriers by over 0.03 eV (+0.12 eV), and 3 more had a value in only one of the searches. Rearranged structures are only met by chance, and it met one over 0.1 eV below the usual search's lowest in 4 of those cases. In one its lowest site was 0.1 eV (3%) lower.", "Thicker or wider slabs of this sort weren't tried with an adatom."], "meanings": "An adsorption energy is from the clean slab and the free atom, and is negative where the atom binds. A barrier for hopping is the highest saddle on the lowest route that was found from the adatom's lowest site to a copy of it, less that site's energy. A structure counts as rearranged, and not as a site, if an atom of the slab has left its place, or if the adatom lies over 2 Å below where it would touch the slab from above (by covalent radii).", "doubts": ["Some of these results are doubtful; see the notes after them."], "energies_eV": {"barrier for hopping, in the easiest direction": {"r²SCAN+rVV10": 0.388, "rev-vdW-DF2": 0.405, "PBEsol": 0.497, "HSE06": 0.348}, "adsorption energy": {"r²SCAN+rVV10": -3.721, "rev-vdW-DF2": -3.748, "PBEsol": -4.05, "HSE06+D3(BJ)": -3.733}, "adsorption energy in the rearranged structure": {"r²SCAN+rVV10": -3.731}}, "not_found": ["rev-vdW-DF2 has no barrier for hopping in any other direction, as its search was stopped before it had converged both the site and the saddle.", "PBEsol has no barrier for hopping in any other direction, as its search was stopped before it had converged both the site and the saddle.", "The barrier for hopping in any other direction isn't given in r²SCAN+rVV10 and HSE06, as r²SCAN+rVV10's lowest route runs below the site from which it starts, by 0.17 eV on the corrected potential (though DFT converged no well as deep), so the atom may be trapped on the way. That route's top lies 0.72 and 0.74 eV above the site."], "agreement_between_methods": ["The barrier for hopping spans 0.149 eV among these 4 methods, or 36% of their mean size.", "The adsorption energy spans 0.329 eV among these 4 methods, or 9% of their mean size.", "They agree on the sign of each energy that more than one of them gives."], "routes_in_r²SCAN+rVV10": {"barrier for hopping, in the easiest direction": "The route runs along the dimer rows. On the corrected potential the route has 9 moves, of 0.2, 0.1, 2.0, 1.9, 0.1, 0.2, 1.9, 1.9 and 0.2 Å, and advances by (-5.6, -5.7) Å. A move of under 0.3 Å is the surface's own rearrangement, such as a dimer's flip."}, "sites_and_saddles_in_r²SCAN+rVV10": {"lowest site": {"nearest_neighbours_A": "1 Ge at 2.42, 1 Ge at 2.48, 1 Ge at 2.49", "height_over_the_clean_slab's_outermost_atom_A": 0.46, "most_displaced_atom_of_the_slab": "Ge, by 0.50 Å", "adatom's_Bader_charge_e": 0.29, "adatom's_Hirshfeld_moment_muB": 0.0, "highest_filled_and_lowest_empty_level_at_the_sampled_k_points_from_the_vacuum_eV": {"r²SCAN+rVV10": [-5.0, -4.57], "HSE06+D3(BJ)": [-5.08, -4.34]}, "atoms_around_the_adatom_A": "Si 0.00 0.00 0.00; Ge -0.16 -2.27 -0.82; Ge 0.58 -0.33 -2.39; Ge 2.34 0.49 -0.71; Ge -0.95 1.16 -3.55; Ge -2.44 2.47 -2.05"}, "saddle of the hop in the easiest direction": {"energy_over_the_lowest_site_eV": 0.388, "nearest_neighbours_A": "1 Ge at 2.26, 1 Ge at 2.50", "height_over_the_clean_slab's_outermost_atom_A": 0.15, "most_displaced_atom_of_the_slab": "Ge, by 1.06 Å, with its neighbours 2 Ge at 2.51, 1 Ge at 2.53 Å", "adatom's_Bader_charge_e": 0.44, "adatom's_Hirshfeld_moment_muB": 0.0, "highest_filled_and_lowest_empty_level_at_the_sampled_k_points_from_the_vacuum_eV": {"r²SCAN+rVV10": [-5.01, -4.53], "HSE06+D3(BJ)": [-5.11, -4.3]}, "adatom's_rough_share_of_the_motion_along_the_path": 0.85, "atoms_around_the_adatom_A": "Si 0.00 0.00 0.00; Ge 0.90 -2.02 -0.45; Ge 1.68 0.34 -1.82; Ge -1.21 -2.71 -1.73; Ge 3.38 1.27 -0.16; Ge 0.16 1.74 -3.17; Ge -3.09 2.12 -0.14; Ge -1.41 3.06 -1.76"}, "saddle of the hop in another direction, whose barrier isn't given": {"energy_over_the_lowest_site_eV": 0.722, "nearest_neighbours_A": "1 Ge at 2.29, 1 Ge at 2.46", "height_over_the_clean_slab's_outermost_atom_A": 0.5, "most_displaced_atom_of_the_slab": "Ge, by 0.95 Å, with its neighbours 1 Ge at 2.50, 1 Ge at 2.52, 1 Ge at 2.56 Å", "adatom's_Bader_charge_e": 0.37, "adatom's_Hirshfeld_moment_muB": 0.0, "highest_filled_and_lowest_empty_level_at_the_sampled_k_points_from_the_vacuum_eV": {"r²SCAN+rVV10": [-5.06, -4.74], "HSE06+D3(BJ)": [-5.15, -4.54]}, "adatom's_rough_share_of_the_motion_along_the_path": 0.75, "atoms_around_the_adatom_A": "Si 0.00 0.00 0.00; Ge -0.04 2.12 -0.87; Ge -0.92 -0.02 -2.28; Ge -3.06 -0.78 -1.31; Ge 0.57 -1.49 -3.57; Ge 2.01 -2.90 -2.13; Ge 1.98 3.00 -2.10"}, "other site 1": {"energy_over_the_lowest_site_eV": 0.025, "nearest_neighbours_A": "2 Ge at 2.45, 1 Ge at 2.53, 1 Ge at 2.66", "height_over_the_clean_slab's_outermost_atom_A": 0.27, "most_displaced_atom_of_the_slab": "Ge, by 1.29 Å, with its neighbours 2 Ge at 2.52, 1 Ge at 2.54, 1 Si at 2.66 Å", "adatom's_Bader_charge_e": 0.19, "adatom's_Hirshfeld_moment_muB": 0.0, "highest_filled_and_lowest_empty_level_at_the_sampled_k_points_from_the_vacuum_eV": {"r²SCAN+rVV10": [-4.88, -4.42]}, "atoms_around_the_adatom_A": "Si 0.00 0.00 0.00; Ge -0.28 -2.29 -0.80; Ge 2.25 0.57 -0.81; Ge 0.61 -0.52 -2.40; Ge -1.64 1.80 -1.06; Ge -0.97 1.04 -3.37"}, "other site 2": {"energy_over_the_lowest_site_eV": 0.025, "nearest_neighbours_A": "1 Ge at 2.45, 1 Ge at 2.46, 1 Ge at 2.53, 1 Ge at 2.66", "height_over_the_clean_slab's_outermost_atom_A": 0.27, "most_displaced_atom_of_the_slab": "Ge, by 1.31 Å, with its neighbours 2 Ge at 2.52, 1 Ge at 2.53, 1 Si at 2.66 Å", "adatom's_Bader_charge_e": 0.19, "adatom's_Hirshfeld_moment_muB": 0.0, "highest_filled_and_lowest_empty_level_at_the_sampled_k_points_from_the_vacuum_eV": {"r²SCAN+rVV10": [-4.88, -4.42]}, "atoms_around_the_adatom_A": "Si 0.00 0.00 0.00; Ge 2.29 0.27 -0.81; Ge -0.57 -2.25 -0.79; Ge 0.50 -0.62 -2.40; Ge -1.80 1.65 -1.06; Ge -1.05 0.97 -3.36"}, "rearranged structure": {"energy_over_the_lowest_site_eV": -0.01, "nearest_neighbours_A": "1 Ge at 2.34, 1 Ge at 2.36, 1 Ge at 2.40, 1 Ge at 2.78", "height_over_the_clean_slab's_outermost_atom_A": -0.56, "most_displaced_atom_of_the_slab": "Ge, by 1.90 Å, with its neighbours 1 Si at 2.34, 1 Ge at 2.47 Å", "adatom's_Bader_charge_e": 0.09, "adatom's_Hirshfeld_moment_muB": 0.0, "highest_filled_and_lowest_empty_level_at_the_sampled_k_points_from_the_vacuum_eV": {"r²SCAN+rVV10": [-4.97, -4.33]}, "atoms_around_the_adatom_A": "Si 0.00 0.00 0.00; Ge -1.63 -0.23 1.67; Ge -0.99 -1.76 -1.22; Ge 1.82 1.13 -1.08; Ge -2.14 1.75 0.28; Ge 0.37 2.33 -2.65; Ge -2.55 -0.43 -2.66; Ge -3.14 -2.25 -0.09; Ge -1.05 3.58 -1.03; Ge 2.80 2.77 0.59; Ge 3.18 -0.50 -2.38"}}, "in_the_other_searches": {"rev-vdW-DF2": {"lowest site": {"nearest_neighbours_A": "1 Ge at 2.47, 1 Ge at 2.48, 1 Ge at 2.58, 1 Ge at 2.65", "size_of_the_adatom's_moment_muB": 0.0}, "saddle of the easiest hop": {"nearest_neighbours_A": "1 Ge at 2.28, 1 Ge at 2.52", "size_of_the_adatom's_moment_muB": 0.0}}, "PBEsol": {"lowest site": {"nearest_neighbours_A": "1 Ge at 2.45, 1 Ge at 2.46, 1 Ge at 2.55, 1 Ge at 2.64", "size_of_the_adatom's_moment_muB": 0.0}, "saddle of the easiest hop": {"nearest_neighbours_A": "1 Ge at 2.28, 1 Ge at 2.50", "size_of_the_adatom's_moment_muB": 0.0}}}, "clean_surface": {"band_edges_on_a_Γ_centred_2x2_mesh_from_the_vacuum_eV": {"r²SCAN+rVV10": [-4.95, -4.65], "HSE06+D3(BJ)": [-5.05, -4.41]}, "the_same_at_the_k_points_of_the_adatom's_runs,_which_can_miss_the_edges": {"r²SCAN+rVV10": [-5.0, -4.58], "HSE06+D3(BJ)": [-5.1, -4.34]}}, "free_atom": {"moment_muB": {"r²SCAN+rVV10": 2.0, "rev-vdW-DF2": 2.0, "PBEsol": 2.0, "HSE06+D3(BJ)": 2.0}}, "notes_on_the_results": {"doubts": ["The search in r²SCAN+rVV10, rev-vdW-DF2 and PBEsol ended with a site or path that DFT hadn't converged and that might change a barrier.", "The search in r²SCAN+rVV10, rev-vdW-DF2 and PBEsol stopped at its limit of paths or time, with rival routes untraced, so a barrier may be too high, and the direction that is called the easiest is only the easiest that was found.", "In PBEsol the routes are those of an earlier round of the search. The last round's corrected potential lost one of them, or put its site or top at a point that DFT hadn't converged, within 0.1 eV.", "The search met a structure in which the atom has gone beneath the surface, or displaced or reacted with its atoms, and which is 0.03 eV lower in PBEsol. So any barriers are those of a metastable adatom, and the barrier to that structure, which wasn't calculated, may be lower.", "In r²SCAN+rVV10 a path between sites that is lower than the hop leads down into a rearranged structure, on the corrected potential. It wasn't counted as a hop, so the atom may well sink or react before it hops, and no rates are given.", "At the saddle of the hop in another direction an atom far from the adatom has moved by 0.9 Å, so its energy probably depends on the cell's size.", "At the rearranged structure an atom far from the adatom has moved by 0.9 Å, so its energy probably depends on the cell's size."]}, "run_times": ["r²SCAN+rVV10 relaxation of a clean slab (72 atoms): 146 s on 16 vCPUs (AMD EPYC).", "search for sites and paths on the learned potential PET-MAD-S v1.6.0 (73 atoms): 1,764 s on 8 vCPUs (AMD EPYC).", "r²SCAN+rVV10 single points that steer the search in the DFT code, 67 runs (73 atoms): 103 to 1,263 s each on 16 vCPUs (AMD EPYC, AMD EPYC 9755, Intel Xeon, Intel Xeon 6975P-C).", "search for sites and paths on the learned potential PET-MAD-S v1.6.0, corrected to the DFT points so far, 29 runs (73 atoms): 1,820 to 10,455 s each on 16 vCPUs (AMD EPYC, Intel Xeon).", "r²SCAN+rVV10 points that settle a minimum, and its search for lower states, in the DFT code, 5 runs (73 atoms): 333 to 1,529 s each on 16 vCPUs (AMD EPYC, Intel Xeon).", "r²SCAN+rVV10 points that settle a saddle, and its search for lower states, in the DFT code, 9 runs (73 atoms): 375 to 5,997 s each on 16 vCPUs (AMD EPYC, Intel Xeon).", "r²SCAN+rVV10 single points that steer the search in the DFT code, 51 runs (73 atoms): 12 to 39 s each on one H100.", "r²SCAN+rVV10 points that settle a minimum, and its search for lower states, in the DFT code, 6 runs (73 atoms): 43 to 87 s each on one H100.", "r²SCAN+rVV10 points that settle a saddle, and its search for lower states, in the DFT code, 25 runs (73 atoms): 43 to 205 s each on one H100.", "r²SCAN+rVV10 single point of a clean slab, with the search for lower states, in the DFT code (72 atoms): 133 s on 16 vCPUs (AMD EPYC).", "r²SCAN+rVV10 states of a free atom in the DFT code (1 atoms): 153 s on 8 vCPUs (AMD EPYC).", "r²SCAN+rVV10 single point of a clean slab, for its band edges, in the DFT code (72 atoms): 8 s on one H100.", "r²SCAN+rVV10 single points for the adatom's vibrations in the DFT code, 3 runs (73 atoms): 15 to 41 s each on one H100.", "rev-vdW-DF2 relaxation of a clean slab, 2 runs (72 atoms): 37 to 147 s each on 16 vCPUs (AMD EPYC).", "rev-vdW-DF2 single point of a clean slab, with the search for lower states, in the DFT code (72 atoms): 95 s on 16 vCPUs (AMD EPYC).", "rev-vdW-DF2 states of a free atom in the DFT code (1 atoms): 146 s on 8 vCPUs (AMD EPYC).", "rev-vdW-DF2 points that settle a saddle, and its search for lower states, in the DFT code, 19 runs (73 atoms): 39 to 172 s each on one H100.", "rev-vdW-DF2 points that settle a minimum, and its search for lower states, in the DFT code, 8 runs (73 atoms): 31 to 80 s each on one H100.", "rev-vdW-DF2 single points that steer the search in the DFT code, 65 runs (73 atoms): 11 to 33 s each on one H100.", "PBEsol relaxation of a clean slab, 2 runs (72 atoms): 24 to 127 s each on 16 vCPUs (AMD EPYC).", "PBEsol single point of a clean slab, with the search for lower states, in the DFT code (72 atoms): 81 s on 16 vCPUs (AMD EPYC).", "PBEsol states of a free atom in the DFT code (1 atoms): 57 s on 8 vCPUs (AMD EPYC).", "PBEsol points that settle a saddle, and its search for lower states, in the DFT code, 18 runs (73 atoms): 35 to 101 s each on one H100.", "PBEsol points that settle a minimum, and its search for lower states, in the DFT code, 8 runs (73 atoms): 31 to 63 s each on one H100.", "PBEsol single points that steer the search in the DFT code, 40 runs (73 atoms): 13 to 36 s each on one H100.", "HSE06+D3(BJ) single point of a clean slab, with the search for lower states, in the DFT code (72 atoms): 41 s on one H200.", "HSE06+D3(BJ) states of a free atom in the DFT code (1 atoms): 137 s on 8 vCPUs (AMD EPYC).", "HSE06+D3(BJ) single point of a clean slab, for its band edges, in the DFT code (72 atoms): 12 s on one H200.", "HSE06+D3(BJ) single points, with the search for lower states, in the DFT code (73 atoms): 84 s on one H100."]}